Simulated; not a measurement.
{"film": "amorphous SiO₂ of ordinary density, built by bond switching", "guest": "Pt", "charge": "0", "method": "Plane-wave PAW DFT in our DFT code, at Γ, in fixed periodic cells with one added atom of the guest. Many starts were proposed by a learned potential, and r²SCAN found every structure here, with a cutoff of 330 eV, coarse grids and a held total spin. Energies are single points at those structures, with a free spin and the program's search for lower electronic states, in r²SCAN, r²SCAN+rVV10 and PBEsol at 570 eV, and in HSE06 and DD-PBE0 at 510 eV. (The cutoffs are smooth, and the program's warnings quote their upper ends, 10% higher.) Another method may prefer another site, spin or path than r²SCAN's. DD-PBE0 is PBE0 with 1/ε∞ of exact exchange, here 0.47. A full shell with a wide gap was tested for a magnetic state only in r²SCAN. There is no spin–orbit coupling, and no thermal or zero-point term. A cell's highest filled and lowest empty Kohn–Sham levels are given where they lie at the guest, shifted for its images, which can put them outside the gap.", "cells": "The film is modelled by 5 periodic cells, with no surface, which were chosen from 12 for a low energy and a wide gap. Each was built from chosen groups, with no dangling bond, by Wooten, Winer and Weaire's bond switching on our own rough springs, at a chosen 2.2 g/cm³, so its chemistry is assumed, and a deposited film has more defects. The learned potential PET-MAD-S 1.6 then relaxed each, with or without a brief anneal, and kept whichever of 50 or more local disturbances lowered it, and r²SCAN+rVV10 relaxed it to zero stress. This record uses 2 of them.", "check_against_measurements": "This film and charge haven't been checked. In the method's main check, which it missed, singly charged ions' barriers in SiO₂ and As₂Se₃ were about a quarter too low. Six looser comparisons were from 56% too low to 31% too high, and four disputed or doubtful measurements were missed by factors of 2 to 9.", "known_errors": "Cells' barriers scatter by a median 21% of their mean. A missed chain leaves a barrier too high, and a missed site too low. Searched twice as hard from another seed, 11 barriers under 2.8 eV moved by a mean of 7% (37% at worst). Higher ones are usually too high: 11 moved by a mean of 12% (39% at worst), mostly downwards. The RPA, at r²SCAN's structures, differed from 113 full shells' barriers by a mean of 4%, and VASP's r²SCAN from 14 barriers by 1%. In cells four times as large, 9 barriers at charge +1 moved by a mean of 1.4%, and 3 other saddles weren't found again. Real films have rarer and deeper traps, and other defects, than a few small cells do.", "film_alone": {"atoms_in_a_cell": {"Si": 36, "O": 72}, "density_g_per_cm3": 2.27, "r²SCAN_permittivity_at_Γ_as_a_median_of_three_cells": {"static": 3.81, "optical": 2.13}, "gap_at_Γ_eV": {"r²SCAN": 6.45, "r²SCAN+rVV10": 6.32, "PBEsol": 5.72, "HSE06": 7.55, "DD-PBE0": 10.63}}, "definitions": "A cell's barrier is the highest top on the lowest chain of hops found that takes the guest from its lowest site to a site at least 10 Å away, and counts from the lowest site. The search, in r²SCAN, pulled the guest from the low sites in many directions, ran elastic bands between some of them, converged the saddles that mattered, and relaxed to both sides of each. The other methods were run only at the first site and r²SCAN's one or two highest tops, so they can miss their own highest. It's that atom's own barrier, with no field and no other defect. The charge is the whole cell's, and the barrier has no correction for its images. The film's strain energy is that of its atoms as they stand, with the guest taken away, over the untouched film. Its lasting change compares the last site with the first, each emptied and relaxed. Two of the film's atoms count as bonded up to 0.33 Å over their covalent radii's sum, unless both are Si, Ge, B or P and they share two or more N, O or C neighbours. A bond is listed as broken or made only if their distance also changes by over 0.5 Å, and a metal's contacts with metals, Si or Ge aren't listed.", "this_charge's_mean_energy_over_the_stablest_at_mid-gap_eV": {"r²SCAN": 0.0, "HSE06": 0.0}, "mean_barrier_eV": {"r²SCAN": 1.83, "r²SCAN+rVV10": 1.81, "PBEsol": 2.05, "HSE06": 1.77, "DD-PBE0": 1.75}, "methods_spread_percent_of_r²SCAN's": 16, "methods_agree_on_the_cells'_order": true, "rates": {"about": "log₁₀ of the rate a second of such a move, from each method's mean barrier, with an assumed prefactor of 10¹³ a second, no field, and the film and the charge unchanged. An error of 0.2 eV is 1.5 powers of ten at 400 °C.", "100 °C": {"r²SCAN": -11.7, "r²SCAN+rVV10": -11.4, "PBEsol": -14.7, "HSE06": -10.9, "DD-PBE0": -10.6, "r²SCAN's_slowest_and_fastest_cells": [-16.7, -6.7]}, "400 °C": {"r²SCAN": -0.7, "r²SCAN+rVV10": -0.6, "PBEsol": -2.3, "HSE06": -0.3, "DD-PBE0": -0.1, "r²SCAN's_slowest_and_fastest_cells": [-3.5, 2.1]}}, "by_cell": {"cell 1": {"search": "216 pulls and 9 bands met 125 sites and 40 converged saddles, in 7,320 force calls, of which the last 3,832 gained little or nothing.", "barrier_eV": {"r²SCAN": 1.46, "r²SCAN+rVV10": 1.41, "PBEsol": 1.66, "HSE06": 1.48, "DD-PBE0": 1.45}, "r²SCAN": {"lowest_site": {"film's_bonds_changed": "none", "neighbours_Å": "O 2.02, O 2.14, Si 2.31", "guest's_Bader_charge_e": -0.12, "cell's_moment_μB": 0, "highest_filled_level": {"over_the_film's_valence_edge_eV": 2.5, "share_on_the_guest": 0.85}, "lowest_empty_level": {"over_the_film's_valence_edge_eV": 6.02, "share_on_the_guest": 0.35}, "film's_strain_energy_eV": 1.74, "atoms_within_3.6_Å_of_the_guest_xyz": "O 0.31 1.98 -0.28; O -0.32 -2.03 0.59; Si -0.51 1.82 1.33; O -0.79 0.87 2.66; Si 0.97 -2.94 0.02; O -1.97 2.49 0.96; O 2.36 -2.30 0.51; O 0.76 -2.89 -1.57; Si -1.28 -2.50 1.89; Si 0.53 3.15 -1.39"}, "highest_top": {"distance_from_the_lowest_site_Å": 7.6, "film's_bonds_changed_since_then": "none", "neighbours_Å": "O 2.11", "guest's_Bader_charge_e": -0.04, "cell's_moment_μB": 0, "highest_filled_level": {"over_the_film's_valence_edge_eV": 3.84, "share_on_the_guest": 0.94}, "lowest_empty_level": {"over_the_film's_valence_edge_eV": 5.37, "share_on_the_guest": 0.57}, "film's_strain_energy_eV": 0.37, "atoms_within_3.6_Å_of_the_guest_xyz": "O -1.05 -1.33 -1.25; O 1.34 2.57 0.05; O 1.15 1.51 2.29; Si -2.53 -0.58 -1.52; Si -0.13 -1.80 -2.56; O -2.24 0.91 -2.04; O 1.45 -1.69 -2.30; O -2.24 -0.93 2.18; O -0.25 -2.71 2.06; O -3.40 -0.67 -0.17; Si -0.96 -1.56 2.95; Si 1.07 2.96 1.60; O -0.05 -0.39 3.55"}, "hops": [{"top_eV": 1.39, "neighbours_at_the_top_Å": "O 2.04, Si 2.40", "next_site_eV": 0.56, "neighbours_there_Å": "O 2.04, O 2.10, Si 2.25", "guest_moves_Å": 4.1, "film's_largest_move_Å": 0.5, "lesser_sites_passed": 2}, {"top_eV": 1.23, "neighbours_at_the_top_Å": "O 1.98, Si 2.31", "next_site_eV": 1.04, "neighbours_there_Å": "O 2.17, O 2.21, Si 2.28", "guest_moves_Å": 1.7, "film's_largest_move_Å": 0.5}, {"top_eV": 1.46, "neighbours_at_the_top_Å": "O 2.11", "next_site_eV": 0.69, "neighbours_there_Å": "O 2.07, O 2.16, Si 2.39", "guest_moves_Å": 3.4, "film's_largest_move_Å": 0.7, "lesser_sites_passed": 3}, {"top_eV": 1.24, "neighbours_at_the_top_Å": "O 2.03", "next_site_eV": 0.83, "neighbours_there_Å": "O 2.16, O 2.21", "guest_moves_Å": 2.1, "film's_largest_move_Å": 0.7}, {"top_eV": 1.39, "neighbours_at_the_top_Å": "O 2.07", "next_site_eV": 0.99, "neighbours_there_Å": "O 2.17, O 2.22", "guest_moves_Å": 1.3, "film's_largest_move_Å": 0.6}, {"top_eV": 1.24, "neighbours_at_the_top_Å": "O 2.03, Si 2.34", "next_site_eV": 0.47, "neighbours_there_Å": "O 2.03, O 2.12, Si 2.29", "guest_moves_Å": 1.7, "film's_largest_move_Å": 0.6}], "film's_bonds_changed_at_the_end": "none", "lasting_change_in_the_film_eV": 0.0}}, "cell 2": {"search": "241 pulls and 12 bands met 106 sites and 44 converged saddles, in 7,646 force calls, of which the last 3,850 gained little or nothing.", "barrier_eV": {"r²SCAN": 2.2, "r²SCAN+rVV10": 2.21, "PBEsol": 2.44, "HSE06": 2.07, "DD-PBE0": 2.06}, "r²SCAN": {"lowest_site": {"film's_bonds_changed": {"broken": {"Si–O": 1}}, "neighbours_Å": "O 1.94, O 2.08, Si 2.19", "guest's_Bader_charge_e": -0.2, "cell's_moment_μB": 0, "highest_filled_level": {"over_the_film's_valence_edge_eV": 2.55, "share_on_the_guest": 0.66}, "lowest_empty_level": {"over_the_film's_valence_edge_eV": 6.07, "share_on_the_guest": 0.41}, "film's_strain_energy_eV": 4.56, "atoms_within_3.6_Å_of_the_guest_xyz": "O -1.30 -1.36 -0.45; O 1.48 1.39 0.42; Si 1.43 -1.57 0.54; O -0.32 2.92 -0.75; O 2.86 -0.80 0.78; Si 1.25 2.84 -0.34; O 1.53 -2.65 -0.64; Si 2.85 0.78 1.13; Si -2.25 -1.42 -1.72; O 1.10 -2.47 1.85; O -1.80 -0.48 -2.96"}, "highest_top": {"distance_from_the_lowest_site_Å": 5.3, "film's_bonds_changed_since_then": {"made": {"Si–O": 1}}, "neighbours_Å": "O 2.11", "guest's_Bader_charge_e": -0.04, "cell's_moment_μB": 0.0, "guest's_Hirshfeld_moment_μB": 0.01, "highest_filled_level": {"over_the_film's_valence_edge_eV": 3.94, "share_on_the_guest": 0.93}, "lowest_empty_level": {"over_the_film's_valence_edge_eV": 5.35, "share_on_the_guest": 0.57}, "film's_strain_energy_eV": 0.26, "atoms_within_3.6_Å_of_the_guest_xyz": "O -1.36 1.60 -0.12; O 1.20 -2.31 -1.36; O 2.07 -1.83 1.11; O -2.37 0.34 1.94; Si -0.59 3.01 -0.46; Si -2.74 1.38 0.79; O 0.12 0.70 -3.22; O 0.45 2.84 -1.68; Si 2.46 -2.47 -0.34; O 0.15 3.45 0.89"}, "hops": [{"top_eV": 1.18, "neighbours_at_the_top_Å": "O 1.92, Si 2.22, O 2.50", "next_site_eV": 0.4, "neighbours_there_Å": "O 1.97, O 2.18, Si 2.22, O 2.59", "guest_moves_Å": 1.5, "film's_largest_move_Å": 1.3}, {"top_eV": 2.14, "neighbours_at_the_top_Å": "O 2.08, O 2.47, Si 2.57", "next_site_eV": 1.24, "neighbours_there_Å": "O 1.93, O 2.18, Si 2.23", "guest_moves_Å": 2.7, "film's_largest_move_Å": 1.3, "lesser_sites_passed": 1}, {"top_eV": 1.96, "neighbours_at_the_top_Å": "O 1.88, Si 2.23", "next_site_eV": 0.95, "neighbours_there_Å": "O 1.95, O 2.14, Si 2.19", "guest_moves_Å": 4.0, "film's_largest_move_Å": 1.1, "lesser_sites_passed": 3}, {"top_eV": 2.2, "neighbours_at_the_top_Å": "O 2.11", "next_site_eV": 1.0, "neighbours_there_Å": "O 1.92, O 2.12, Si 2.23", "guest_moves_Å": 5.5, "film's_largest_move_Å": 1.2, "lesser_sites_passed": 6}, {"top_eV": 2.08, "neighbours_at_the_top_Å": "O 2.09, O 2.47, Si 2.72", "next_site_eV": 1.17, "neighbours_there_Å": "O 2.03, O 2.10", "guest_moves_Å": 2.6, "film's_largest_move_Å": 0.9, "lesser_sites_passed": 1}, {"top_eV": 1.9, "neighbours_at_the_top_Å": "O 2.05, O 2.46, Si 2.55", "next_site_eV": 1.16, "neighbours_there_Å": "O 1.96, O 2.16, Si 2.24", "guest_moves_Å": 1.4, "film's_largest_move_Å": 1.1, "lesser_sites_passed": 3}], "film's_bonds_changed_at_the_end": "none", "lasting_change_in_the_film_eV": 0.0}}}, "run_times": ["further relaxations at one charge, in r²SCAN at the searches' cutoff, in our DFT code, 2 runs (109 atoms): 76 to 82 s each on one H100.", "a stretch of the search for hops, in r²SCAN at the searches' cutoff, in our DFT code, 2 runs (109 atoms): 766 to 789 s each on one H100.", "single points in r²SCAN, with the search for lower states, in our DFT code, 6 runs (108 to 109 atoms): 204 to 1,156 s each on 8 vCPUs (AMD EPYC 9755).", "single points in r²SCAN, then r²SCAN+rVV10, then PBEsol, with the search for lower states, in our DFT code, 6 runs (109 atoms): 204 to 1,059 s each on 8 vCPUs (AMD EPYC 9755).", "single points in HSE06, then DD-PBE0, with the search for lower states, in our DFT code, 6 runs (109 atoms): 38 to 55 s each on one H100.", "relaxations of the film with the guest taken out, in r²SCAN at the searches' cutoff, in our DFT code, 2 runs (108 atoms): 235 to 254 s each on 4 vCPUs (AMD EPYC 9755).", "bands that could complete a lower chain, in r²SCAN at the searches' cutoff, in our DFT code (109 atoms): 25 s on one H100."]}